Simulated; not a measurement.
{"formula": "RaCaOsO6", "space_group": "P312", "property": "band gap", "method": {"name": "HSE06, without phonons or spin–orbit coupling, but for the values that name the coupling", "program": "dft", "known_error": "In our tests on 13 compounds of Ru, Rh or Os without moments, to which it gave under 2.3 eV, HSE06's gap was always wider than the measured one, by 0.35 eV on average."}, "notes": ["The change that spin–orbit coupling makes to the gap is from HSE06 made self-consistent with it.", "The remaining notes are on the crystal's structure and ground state.", "Nearly all the compounds of Ra from which the hull is built are copies of like elements' compounds, so a missing competing phase is likelier than usual."], "structure": {"cell": {"a": 5.647, "c": 5.593}, "sites": [["Ra", "1a", 0, 0, 0], ["Ca", "1d", "1/3", "2/3", 0.5], ["Os", "1f", "2/3", "1/3", 0.5], ["O", "6l", 0.4094, 0.0572, 0.6914]], "relaxed_in": "r²SCAN", "starting_structure": "a guess, made by putting other elements into another crystal's structure, with its cell estimated from like compounds, by learned potentials and a fit to DFT's volumes"}, "values": {"band_gap_eV": 2.39, "gap_type": "direct", "valence_top_at": "Γ", "conduction_bottom_at": "Γ", "least_direct_gap_eV": 2.39, "band_gap_with_spin_orbit_eV": 2.28, "least_direct_gap_with_spin_orbit_eV": 2.28}, "ground_state": {"method": "r²SCAN", "program": "dft", "energy_above_hull_meV_per_atom": 20, "band_gap_eV": 1.49, "band_gap_with_spin_orbit_eV": 1.4, "magnetic_order": "none"}, "run_times": {"this_property": ["HSE06 single point with band energies (9 atoms, 5×5×5 k-mesh, bands at 4 k-points): 54 s on 16 vCPUs (Intel Xeon).", "HSE06 single point (9 atoms, 3×3×3 k-mesh): 12 s on 16 vCPUs (Intel Xeon).", "HSE06+SOC single point (9 atoms, 3×3×3 k-mesh): 97 s on 16 vCPUs (Intel Xeon).", "Together these used 43 vCPU-minutes."]}}